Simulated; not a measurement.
{"formula": "Y3Al2Sn4", "space_group": "C2/m", "property": "relaxed structure and formation energy", "method": {"name": "r²SCAN", "program": "dft", "known_error": "On alloys and other crystals with few anions or none in our tests, it missed measured formation enthalpies by 0.05 eV per atom and volumes by 1.5% on average. Its competing phases and elements may have used any of our builds. Put on one zero, their energies agreed within 0.13 meV per atom in nine of ten, but about one magnetic run in fifty ended in another state."}, "notes": ["The values with spin–orbit coupling rest on a further run, with no atom moved. All the others leave it out.", "The hull is built from a list of measured and predicted phases of these elements, in the same method. Most of those were relaxed by a learned potential and then loosely by DFT, which in a few left the potential's cell as it was.", "In our tests the cohesive energies of 22 transition metals missed by 0.4 eV per atom on average, and a compound carries its elements' errors in proportion.", "The states at the Fermi level are averaged over about 0.1 eV.", "A label such as Y1 counts that element's sites, in the structure's order.", "The formation energy is relative to hcp Y (ferromagnetic in r²SCAN, unlike the real metal; the moments lower that metal by about 40 meV per Y atom), fcc Al and grey Sn.", "Our list of phases has no other structure of this formula, so none was compared.", "r²SCAN puts grey tin, the reference for Sn, about 0.1 eV per atom too far below white tin, the metal (against the real difference in Mehl et al., arXiv:2010.07168). So a metal's formation energy can be about 0.1 eV too high for each Sn atom, as our fit to measured intermetallics also finds, with a wide scatter. That changes its energy above the hull only where elemental Sn is a competing phase."], "structure": {"cell": {"a": 15.922, "b": 4.502, "c": 6.961, "beta": 113.1}, "sites": [["Y", "2a", 0, 0, 0], ["Y", "4i", 0.13, 0, 0.6124], ["Al", "4i", 0.3303, 0, 0.0124], ["Sn", "4i", 0.2133, 0, 0.2441], ["Sn", "4i", 0.4896, 0, 0.6983]], "relaxed_in": "r²SCAN", "before_relaxation": {"source": "a calculated one from the Alexandria database", "space_group": "C2/m", "cell": {"a": 15.718, "b": 4.548, "c": 6.844, "beta": 111.61}, "sites": [["Y", "2a", 0, 0, 0], ["Y", "4i", 0.1302, 0, 0.6399], ["Al", "4i", 0.3439, 0, 0.0071], ["Sn", "4i", 0.2157, 0, 0.2508], ["Sn", "4i", 0.4734, 0, 0.686]]}}, "values": {"formation_energy_eV_per_atom": -0.569, "energy_above_hull_meV_per_atom": 51, "cohesive_energy_eV_per_atom": 4.19, "band_gap_eV": 0.0, "states_at_fermi_level_per_eV_per_atom": 0.36, "unenhanced_sommerfeld_coefficient_mJ_per_K2_per_mol_of_atoms": 0.85, "density_g_per_cm3": 5.76, "volume_Å3_per_atom": 25.5, "magnetic_order": "none", "formation_energy_with_spin_orbit_eV_per_atom": -0.57, "band_gap_with_spin_orbit_eV": 0.0, "states_at_fermi_level_with_spin_orbit_per_eV_per_atom": 0.36, "dimensions_of_bonding": 3, "is_polar": false, "nearest_neighbours_Å": {"Al–Sn": 2.78, "Y–Sn": 3.04}, "neighbours": {"Y1": "6 Sn (4 at 3.04 and 2 at 3.14 Å) and 4 Al at 3.54 Å", "Y2": "7 Sn at 3.18 to 3.39 Å, 3 Al (1 at 3.31 and 2 at 3.32 Å) and 1 Y at 3.81 Å", "Al": "4 Sn (1 at 2.78, 2 at 2.79 and 1 at 2.90 Å), 5 Y (1 at 3.31, 2 at 3.32 and 2 at 3.54 Å) and 2 Al at 3.36 Å", "Sn1": "3 Al (2 at 2.79 and 1 at 2.90 Å) and 4 Y (1 at 3.14, 2 at 3.22 and 1 at 3.32 Å)", "Sn2": "1 Al at 2.78 Å, 1 Sn at 2.91 Å and 6 Y (2 at 3.04, 2 at 3.18 and 2 at 3.39 Å)"}, "lowest_mixture_of_other_formulas": [{"formula": "YSn2", "space_group": "Cmcm", "share_of_atoms": 0.556, "formation_energy_eV_per_atom": -0.639, "structure_is_from": "the Materials Project"}, {"formula": "YAl3", "space_group": "P6_3/mmc", "share_of_atoms": 0.296, "formation_energy_eV_per_atom": -0.468, "structure_is_from": "the Materials Project"}, {"formula": "YSn", "space_group": "Cmcm", "share_of_atoms": 0.148, "formation_energy_eV_per_atom": -0.853, "structure_is_by_analogy": true}], "energy_above_that_mixture_meV_per_atom": 51}, "notes_on_the_results": {"notes": ["DFT reaches this structure both by itself and after a learned potential has taken the relaxation's first steps. No distortion of lower symmetry was looked for, except any that an order of spins or orbitals brings, so the crystal may be unstable against one.", "No lower state came from starting with parallel spins."]}, "run_times": {"relaxation_and_ground_state": ["The learned potential PET-MAD, first guess at the structure, which DFT may not use (9 atoms): 14 s on 4 vCPUs (Intel Xeon).", "r²SCAN single point, 5 runs (9 atoms): from 6 s (135 k-points, light settings) to 11 s (135 k-points, spin-polarised, light settings) on 4 vCPUs (AMD EPYC), summing to 44 s.", "r²SCAN single point (9 atoms, 432 k-points): 9 s on 16 vCPUs (AMD EPYC).", "r²SCAN relaxation (9 atoms, 200 k-points, 7 steps): 13 s on 16 vCPUs (AMD EPYC).", "r²SCAN relaxation (9 atoms, 64 k-points, 6 steps): 10 s on 4 vCPUs (AMD EPYC).", "r²SCAN single point with band energies (9 atoms, 192 k-points, bands at 278 k-points): 9 s on 16 vCPUs (AMD EPYC).", "r²SCAN single point with density of states (9 atoms, 135 k-points, 1,080-point k-mesh for the density of states): 9 s on 16 vCPUs (AMD EPYC).", "r²SCAN+SOC single point with density of states (9 atoms, 135 k-points, 1,080-point k-mesh for the density of states): 24 s on 16 vCPUs (AMD EPYC).", "Together these used 22 vCPU-minutes."]}}